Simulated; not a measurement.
{"formula": "GdAmV2O8", "space_group": "I-4m2", "property": "magnetic ordering temperature, exchange couplings and magnons", "method": {"name": "r²SCAN linear response, with a classical Monte Carlo", "program": "The DFT code and UppASD 6.0.2", "known_error": "Our tests had too few crystals with such spins to give its error."}, "notes": ["These values belong to the calculated collinear order, which may well not be the real one, and another order would have others.", "The spins are turned slightly, with all the electrons free to relax, and the energy is mapped on E = −Σ J e·e over pairs of unit vectors, so a positive J favours parallel spins.", "The response is on a k-mesh of 108 points, with 252 empty bands and a smearing of 0.05 eV.", "The Curie–Weiss temperature is much rougher than an ordering temperature, and can have the wrong sign where couplings compete.", "The model leaves out the spins' dipolar energy, which matters where they order at a few kelvin.", "The remaining notes are on the crystal's structure and ground state.", "Nearly all the compounds of Am from which the hull is built are copies of like elements' compounds, so a missing competing phase is likelier than usual.", "A partly filled 5f shell has several states in r²SCAN, and a calculation can end in one that is up to 0.1 eV per atom above the lowest, with another gap and another ranking of the magnetic orders. In our tests against measurement, r²SCAN bound trivalent americium too weakly, by about 0.8 eV for each Am atom, and tetravalent by 0.4. So it can make americium divalent where it really isn't.", "The ground state's moments on americium are the spins alone, without the orbital moments that spin–orbit coupling brings. In trivalent americium, the usual kind, the orbital moment cancels the spin, so americium may really have no moment.", "r²SCAN puts the filled 5f levels of americium too high and the empty ones too low, so the real gap may be much wider than r²SCAN's, as it was by 1.5 to 2 eV in our tests of three dioxides.", "The ground state's two gaps alone don't show whether spin–orbit coupling has inverted the bands.", "With spin–orbit coupling a gap in r²SCAN is usually too narrow, unless the bands are inverted, so it needn't be nearer the real one than the gap without.", "r²SCAN can choose the wrong magnetic order, or give one to a crystal that really has none."], "caution": "Some of these results are doubtful; see the notes after them.", "structure": {"cell": {"a": 7.257, "c": 6.378}, "sites": [["Gd", "2a", 0, 0, 0], ["Am", "2c", 0, 0.5, 0.25], ["V", "2b", 0, 0, 0.5], ["V", "2d", 0, 0.5, 0.75], ["O", "8i", 0.1804, 0, 0.6729], ["O", "8i", 0.3169, 0, 0.0812]], "relaxed_in": "r²SCAN", "starting_structure": "a guess, made by putting other elements into another crystal's structure, with its cell estimated from like compounds, by learned potentials and a fit to DFT's volumes"}, "values": {"neel_temperature_K": null}, "ground_state": {"method": "r²SCAN", "program": "dft", "energy_above_hull_meV_per_atom": 1, "magnetic_order": "antiferromagnetic"}, "notes_on_the_results": {"notes": ["Because of the f moments of Am, none of the figures below is given as a value.", "In this calculation it is an insulator. Its spins are Gd 6.99 and Am 5.99 μB, with what they induce around them. Spin–orbit coupling is left out, and the functional describes the f moments of Am badly, so what follows may be far from the truth.", "The chief couplings in meV, each with the first atom's number of such neighbours and how their spins lie: Gd–Am −1.33 (4 at 3.96 Å, half opposed), −0.04 (4 at 6.00 Å, half opposed); Am–Am +0.33 (4 at 6.04 Å, parallel), +0.10 (4 at 6.04 Å, opposed). They are chosen by strength, number and nearness, and the strongest left out is Am–Am −0.11 (2 at 6.38 Å, parallel).", "All of one atom's couplings add up to: Gd +0.17, Am +1.10 meV. In such a sum each counts as positive where it favours this order. The model fades them out between 7 and 14 Å, and each sum is of the faded ones, though the chief couplings are given whole. Pairs that the crystal's symmetry relates have different couplings in this order, which no Heisenberg model on a rigid lattice would give. The couplings are therefore averaged, and then add up to: Gd 0.00, Am +0.01 meV. In the model, parallel spins lie 2.4 meV per spin above this order, with the structure held.", "Cooled in UppASD, the model ends in another collinear order, 3.1 meV per spin below this order. That gain is 99.9% of the cooled state's energy. In that state the Gd–Am pairs at 3.96 Å that are parallel in this order have a mean cosine of −1.00, and the Am–Am pairs at 6.04 Å that are opposed in this order have a mean cosine of +1.00. That is for the averaged couplings. With those that were calculated, a small turn lowers this order's energy markedly, so a canted state or another order may lie lower.", "In a classical Monte Carlo (UppASD) the cooled state orders at 16 K, against 24 K in mean field. That state isn't the collinear order that was calculated. Couplings from small turns may not hold so far from the calculated order, so they suggest only that turning some spins would lower it. The Curie–Weiss temperature is −19 K for these classical spins.", "In our tests this response put near neighbours' couplings up to about 4 meV too far in favour of the order that it started from. With couplings as weak as these, that can decide whether the order is stable, and raise its temperature and its magnons' energies and speeds.", "With the same couplings, quantum spins that all had one S would have mean-field and Curie–Weiss temperatures (S + 1)/S times as large as these classical ones. But the model's moments differ in size, and if the real spins do too, no such factor holds."]}, "run_times": {"this_property": ["r²SCAN single point (24 atoms, 48 k-points, spin-polarised, light settings): 89 s on 16 vCPUs (Intel Xeon).", "r²SCAN single point with exchange couplings (24 atoms, 108 k-points, spin-polarised): 24 min on 16 vCPUs (Intel Xeon).", "UppASD, classical Heisenberg Monte Carlo temperature scan with the model's ground state (4 spins and 272 couplings per cell, supercells of some thousands of spins): 22 s on 16 vCPUs (Intel Xeon).", "Together these used 6.9 vCPU-hours."]}}